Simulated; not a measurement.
{"material": "amorphous Sr₀.₇Hf₀.₃O₁.₃ on Si", "family": "amorphous insulators on silicon, germanium and other cubic channels", "design": {"channel": "Si", "host": "Sr", "guest": "Hf", "share": 0.3, "nitrogen": 0}, "what": "one periodic stack of amorphous Sr₀.₇Hf₀.₃O₁.₃ and Si(001), with two interfaces", "formula": "Hf14Sr33O77Si88", "method": "A stack is periodic, with two abrupt interfaces on Si(001), and has no native oxide, interlayer, hydrogen or fixed charge. The insulator has just enough extra anions to take the electrons of the faces' cut bonds. The insulator was melted and quenched between the faces by the learned potential PET-MAD, with every mass set to 25 u, under restraints that keep the channel whole, its back bonds free of anions, the anions apart and the film unpolarised. Then r²SCAN relaxed it for up to about eight steps at one k-point, with the channel's inner planes held, and lined up the two sides by the potentials at their atoms. The insulator's edges are medians over 6 cells of the glass alone, which PET-MAD quenched and r²SCAN relaxed. They are from PBE0 with 1/ε∞ of exact exchange, in one snapshot of PET-MAD's zero-point and 300 K vibrations. The channel's edges are HSE06's at r²SCAN's lattice, with the valence edge raised as spin–orbit coupling raises r²SCAN's. The code is our DFT code, but for the channel's lattice and spin–orbit shift and the glass's ε∞, which are VASP's.", "check_against_measurements": {"summary": "This method failed its check, against internal photoemission from one group on 12 channels and photoemission from seven groups on silicon. Between channels, a change in the insulator's conduction edge over the channel's valence edge was 0.68 eV off (root mean square), where 0.5 was allowed and predicting no change gives 0.70. A change of insulator was 0.69 eV off for electrons, against 0.64, and 0.87 for holes, against 0.92. Without silica, both were about twice as far off as predicting no change. Against internal photoemission, the conduction edges of insulators other than silica lay 0.5 eV too low on silicon, on average, and 0.5 eV too high on germanium. Barriers for holes were 0.7 eV too high on average, and Al₂O₃'s and HfO₂'s on silicon 0.9 to 2.3 eV too high. Nine of the alloy channels weren't compared, SiGe among them. The channel's gap, which the barrier for electrons subtracts, is unchecked, as are the density, the permittivity and the bonds.", "properties": {}}, "caveats": ["The potential feels no long-range field, and it sets where the ions near the interface end up, and so the interface's dipole. Melting eight pairs again in r²SCAN moved their mean barriers by up to 0.7 eV, and the standard errors leave that out.", "A stack has a gap if r²SCAN gives it over 0.3 eV at its one k-point. The others are averaged in, and the mean is unsound if they are the majority.", "By our own rule, a cell is partly crystallised if its cations' strongest Bragg peak is over half a perfect crystal's. Glassy ones have 0.15 to 0.4 of it, and some lie between.", "The hybrid's gaps of these glasses can miss those of real films by about 2 eV either way. Silica's is 9.9 eV against a measured 8.9 (Afanas'ev and Stesmans, 2000)."], "this_stack": {"electron_barrier_ev": 1.591, "hole_barrier_ev": 2.615, "r2scan_gap_at_one_k_point_ev": 1.222}, "mean_of_all_stacks": {"electron_barrier_ev": 1.361, "hole_barrier_ev": 2.845, "percent_with_a_gap": 100.0}, "partly_crystallised": false, "strongest_bragg_peak_of_the_cations": 0.268, "mean_atom_of_the_channel_faces": {"bonds_to_insulator_anions": 2.0, "bonds_to_insulator_cations": 0.0, "bonds_along_the_face": 0.0, "share_with_under_four_bonds": 0.0}, "largest_force_left_ev_angstrom": 0.554, "quench_ps": 13.8, "structure_from_learned_potential": {"lattice_angstrom": [[10.88, 0.0, 0.0], [0.0, 10.88, 0.0], [0.0, 0.0, 33.842]], "sites_fractional": [["Si", 0.9714, 0.9844, 0.4052], ["Si", 0.2722, 0.2622, 0.4024], ["Si", 0.0159, 0.5333, 0.4047], ["Si", 0.2306, 0.7358, 0.4053], ["Si", 0.5264, 0.0146, 0.3948], ["Si", 0.7308, 0.2329, 0.4], ["Si", 0.4768, 0.4822, 0.4045], ["Si", 0.7703, 0.769, 0.4024], ["Si", 0.1221, 0.3766, 0.3653], ["Si", 0.3749, 0.1238, 0.3604], ["Si", 0.1211, 0.8781, 0.3652], ["Si", 0.3727, 0.6279, 0.3643], ["Si", 0.6228, 0.3798, 0.363], ["Si", 0.8718, 0.122, 0.3614], ["Si", 0.6344, 0.8715, 0.3588], ["Si", 0.8779, 0.6304, 0.3616], ["Si", 0.0006, 0.251, 0.3231], ["Si", 0.2466, 0.9976, 0.3225], ["Si", 0.0025, 0.7541, 0.3217], ["Si", 0.2493, 0.4999, 0.323], ["Si", 0.501, 0.2524, 0.3213], ["Si", 0.7523, 0.0008, 0.3195], ["Si", 0.4988, 0.7478, 0.3222], ["Si", 0.7511, 0.5019, 0.3226], ["Si", 0.125, 0.125, 0.2813], ["Si", 0.375, 0.375, 0.2813], ["Si", 0.125, 0.625, 0.2813], ["Si", 0.375, 0.875, 0.2813], ["Si", 0.625, 0.125, 0.2813], ["Si", 0.875, 0.375, 0.2813], ["Si", 0.625, 0.625, 0.2813], ["Si", 0.875, 0.875, 0.2813], ["Si", 0.0, 0.0, 0.2411], ["Si", 0.25, 0.25, 0.2411], ["Si", 0.0, 0.5, 0.2411], ["Si", 0.25, 0.75, 0.2411], ["Si", 0.5, 0.0, 0.2411], ["Si", 0.75, 0.25, 0.2411], ["Si", 0.5, 0.5, 0.2411], ["Si", 0.75, 0.75, 0.2411], ["Si", 0.125, 0.375, 0.2009], ["Si", 0.375, 0.125, 0.2009], ["Si", 0.125, 0.875, 0.2009], ["Si", 0.375, 0.625, 0.2009], ["Si", 0.625, 0.375, 0.2009], ["Si", 0.875, 0.125, 0.2009], ["Si", 0.625, 0.875, 0.2009], ["Si", 0.875, 0.625, 0.2009], ["Si", 0.0, 0.25, 0.1607], ["Si", 0.25, 0.0, 0.1607], ["Si", 0.0, 0.75, 0.1607], ["Si", 0.25, 0.5, 0.1607], ["Si", 0.5, 0.25, 0.1607], ["Si", 0.75, 0.0, 0.1607], ["Si", 0.5, 0.75, 0.1607], ["Si", 0.75, 0.5, 0.1607], ["Si", 0.125, 0.125, 0.1206], ["Si", 0.375, 0.375, 0.1206], ["Si", 0.125, 0.625, 0.1206], ["Si", 0.375, 0.875, 0.1206], ["Si", 0.625, 0.125, 0.1206], ["Si", 0.875, 0.375, 0.1206], ["Si", 0.625, 0.625, 0.1206], ["Si", 0.875, 0.875, 0.1206], ["Si", 0.001, 0.0018, 0.0799], ["Si", 0.2465, 0.2493, 0.0791], ["Si", 0.9952, 0.505, 0.0784], ["Si", 0.2495, 0.7472, 0.08], ["Si", 0.4988, 0.0003, 0.0784], ["Si", 0.7531, 0.2463, 0.0797], ["Si", 0.504, 0.5003, 0.0799], ["Si", 0.7424, 0.7512, 0.0783], ["Si", 0.1214, 0.3776, 0.0386], ["Si", 0.364, 0.1166, 0.0376], ["Si", 0.1148, 0.8656, 0.0405], ["Si", 0.3817, 0.6276, 0.0395], ["Si", 0.6265, 0.3695, 0.0398], ["Si", 0.8819, 0.1275, 0.0376], ["Si", 0.6187, 0.8754, 0.0352], ["Si", 0.8596, 0.6231, 0.0364], ["Si", 0.9895, 0.2705, 0.9942], ["Si", 0.2502, 0.9664, 0.9978], ["Si", 0.9672, 0.7672, 0.9981], ["Si", 0.271, 0.4851, 0.0018], ["Si", 0.4779, 0.2643, 0.0025], ["Si", 0.7683, 0.9871, 0.9991], ["Si", 0.4746, 0.7679, 0.9928], ["Si", 0.7642, 0.4665, 0.9949], ["O", 0.3476, 0.8334, 0.8712], ["O", 0.8756, 0.8849, 0.9834], ["O", 0.0651, 0.2601, 0.5256], ["O", 0.5737, 0.2558, 0.502], ["Sr", 0.2111, 0.3099, 0.8348], ["O", 0.0026, 0.8589, 0.8768], ["Sr", 0.8386, 0.8116, 0.4996], ["Hf", 0.583, 0.0879, 0.4772], ["O", 0.9041, 0.4784, 0.8644], ["O", 0.5903, 0.5684, 0.7153], ["O", 0.3709, 0.3527, 0.8859], ["O", 0.4986, 0.9572, 0.4381], ["O", 0.6331, 0.6426, 0.6203], ["O", 0.7654, 0.8993, 0.6529], ["Sr", 0.3703, 0.4864, 0.742], ["O", 0.886, 0.3806, 0.9835], ["Sr", 0.6334, 0.4142, 0.6658], ["Sr", 0.1722, 0.7828, 0.7198], ["O", 0.2989, 0.3957, 0.5525], ["O", 0.7045, 0.4859, 0.9512], ["O", 0.8727, 0.8735, 0.4179], ["O", 0.6994, 0.1432, 0.6569], ["O", 0.7866, 0.709, 0.8219], ["Hf", 0.4988, 0.3763, 0.8405], ["Sr", 0.0889, 0.557, 0.6504], ["O", 0.5503, 0.92, 0.8229], ["O", 0.2359, 0.2142, 0.4462], ["Sr", 0.6169, 0.7783, 0.8778], ["Hf", 0.5017, 0.8605, 0.7649], ["Sr", 0.4661, 0.4921, 0.9341], ["O", 0.0164, 0.05, 0.4453], ["O", 0.8028, 0.1421, 0.5811], ["O", 0.5357, 0.8995, 0.6116], ["Sr", 0.7354, 0.4791, 0.474], ["O", 0.3978, 0.4445, 0.6666], ["O", 0.7981, 0.3639, 0.5329], ["Sr", 0.1728, 0.2739, 0.692], ["O", 0.4717, 0.2014, 0.8202], ["O", 0.9508, 0.4911, 0.4448], ["Hf", 0.6495, 0.5964, 0.7701], ["Sr", 0.2065, 0.7787, 0.9244], ["O", 0.8286, 0.5974, 0.7504], ["O", 0.1246, 0.3326, 0.6192], ["O", 0.5122, 0.7133, 0.9507], ["O", 0.5222, 0.2273, 0.9585], ["O", 0.3223, 0.9356, 0.7898], ["O", 0.6999, 0.6532, 0.5305], ["O", 0.2449, 0.5405, 0.9582], ["Hf", 0.3909, 0.9915, 0.8477], ["O", 0.4796, 0.6801, 0.7835], ["O", 0.9482, 0.8098, 0.7183], ["O", 0.5782, 0.5481, 0.8706], ["O", 0.2857, 0.7911, 0.4456], ["Sr", 0.0839, 0.9577, 0.82], ["O", 0.7297, 0.0166, 0.4953], ["Hf", 0.6215, 0.7516, 0.5739], ["O", 0.6165, 0.3709, 0.5952], ["Sr", 0.5085, 0.0139, 0.6794], ["Sr", 0.1616, 0.7635, 0.5666], ["O", 0.1663, 0.5684, 0.721], ["O", 0.5114, 0.5212, 0.4496], ["Sr", 0.3054, 0.1771, 0.9263], ["Sr", 0.6892, 0.0852, 0.8096], ["O", 0.1862, 0.9985, 0.9559], ["O", 0.046, 0.2362, 0.9514], ["O", 0.1906, 0.7597, 0.6429], ["Sr", 0.8509, 0.0147, 0.7065], ["O", 0.6805, 0.7967, 0.7506], ["Sr", 0.017, 0.5127, 0.769], ["O", 0.4087, 0.8323, 0.7122], ["O", 0.8798, 0.9718, 0.7831], ["O", 0.3758, 0.3702, 0.4126], ["O", 0.0442, 0.8849, 0.5213], ["O", 0.3281, 0.1342, 0.6712], ["O", 0.1156, 0.6214, 0.875], ["O", 0.0268, 0.704, 0.9603], ["O", 0.03, 0.7276, 0.7998], ["O", 0.8053, 0.6678, 0.9001], ["O", 0.5465, 0.1177, 0.5796], ["Sr", 0.9423, 0.0203, 0.9228], ["O", 0.649, 0.3163, 0.8843], ["Hf", 0.1243, 0.386, 0.5636], ["Sr", 0.0078, 0.2788, 0.457], ["O", 0.5583, 0.0331, 0.747], ["Hf", 0.6714, 0.2565, 0.556], ["Hf", 0.4356, 0.9736, 0.5636], ["O", 0.0204, 0.1199, 0.6753], ["Sr", 0.0428, 0.4964, 0.9306], ["O", 0.2321, 0.0941, 0.8559], ["Hf", 0.9462, 0.6911, 0.86], ["Sr", 0.3766, 0.3491, 0.4895], ["Sr", 0.4988, 0.7481, 0.4705], ["Hf", 0.7024, 0.0103, 0.6127], ["O", 0.2006, 0.2963, 0.7624], ["O", 0.2643, 0.9764, 0.577], ["O", 0.7304, 0.059, 0.9587], ["Sr", 0.9003, 0.2546, 0.6367], ["O", 0.3702, 0.3697, 0.991], ["O", 0.8664, 0.4786, 0.6512], ["Sr", 0.1787, 0.9941, 0.643], ["O", 0.6185, 0.1303, 0.4136], ["Sr", 0.3679, 0.1436, 0.7609], ["Sr", 0.8106, 0.5235, 0.582], ["Sr", 0.933, 0.0759, 0.5287], ["Hf", 0.8633, 0.7907, 0.7722], ["Sr", 0.3897, 0.2995, 0.6145], ["O", 0.3547, 0.46, 0.8137], ["O", 0.7126, 0.714, 0.4425], ["Sr", 0.2908, 0.6684, 0.8283], ["O", 0.4881, 0.06, 0.8955], ["O", 0.7485, 0.8811, 0.5678], ["Sr", 0.2116, 0.9828, 0.4782], ["O", 0.4639, 0.7959, 0.5432], ["O", 0.7621, 0.0729, 0.8791], ["O", 0.13, 0.6269, 0.415], ["O", 0.3573, 0.8638, 0.9848], ["O", 0.7865, 0.2783, 0.4408], ["Hf", 0.6364, 0.1493, 0.9123], ["Sr", 0.434, 0.6736, 0.6606], ["Sr", 0.7779, 0.693, 0.6826], ["O", 0.4321, 0.0349, 0.5073], ["O", 0.6112, 0.4333, 0.7936], ["O", 0.0532, 0.554, 0.5713], ["Hf", 0.7418, 0.4948, 0.8911]]}, "structure_after_r2scan": {"lattice_angstrom": [[10.88, 0.0, 0.0], [0.0, 10.88, 0.0], [0.0, 0.0, 33.842]], "sites_fractional": [["Si", 0.9719, 0.9875, 0.4054], ["Si", 0.272, 0.266, 0.4022], ["Si", 0.0169, 0.5346, 0.4041], ["Si", 0.2319, 0.7346, 0.4049], ["Si", 0.524, 0.0166, 0.3978], ["Si", 0.7317, 0.2355, 0.3999], ["Si", 0.476, 0.4817, 0.4051], ["Si", 0.7722, 0.7713, 0.4027], ["Si", 0.1232, 0.3787, 0.365], ["Si", 0.3749, 0.1248, 0.3613], ["Si", 0.122, 0.8797, 0.3657], ["Si", 0.3723, 0.6258, 0.3641], ["Si", 0.6223, 0.3813, 0.3631], ["Si", 0.8717, 0.1235, 0.3615], ["Si", 0.631, 0.8732, 0.3607], ["Si", 0.8779, 0.632, 0.3616], ["Si", 0.0011, 0.2515, 0.3229], ["Si", 0.2473, 0.9984, 0.3225], ["Si", 0.0031, 0.7553, 0.3217], ["Si", 0.2495, 0.5001, 0.3224], ["Si", 0.5018, 0.2521, 0.3215], ["Si", 0.7508, 0.0002, 0.3201], ["Si", 0.4988, 0.748, 0.3225], ["Si", 0.7513, 0.5028, 0.3225], ["Si", 0.125, 0.125, 0.2813], ["Si", 0.375, 0.375, 0.2813], ["Si", 0.125, 0.625, 0.2813], ["Si", 0.375, 0.875, 0.2813], ["Si", 0.625, 0.125, 0.2813], ["Si", 0.875, 0.375, 0.2813], ["Si", 0.625, 0.625, 0.2813], ["Si", 0.875, 0.875, 0.2813], ["Si", 0.0, 0.0, 0.2411], ["Si", 0.25, 0.25, 0.2411], ["Si", 0.0, 0.5, 0.2411], ["Si", 0.25, 0.75, 0.2411], ["Si", 0.5, 0.0, 0.2411], ["Si", 0.75, 0.25, 0.2411], ["Si", 0.5, 0.5, 0.2411], ["Si", 0.75, 0.75, 0.2411], ["Si", 0.125, 0.375, 0.2009], ["Si", 0.375, 0.125, 0.2009], ["Si", 0.125, 0.875, 0.2009], ["Si", 0.375, 0.625, 0.2009], ["Si", 0.625, 0.375, 0.2009], ["Si", 0.875, 0.125, 0.2009], ["Si", 0.625, 0.875, 0.2009], ["Si", 0.875, 0.625, 0.2009], ["Si", 0.0, 0.25, 0.1607], ["Si", 0.25, 0.0, 0.1607], ["Si", 0.0, 0.75, 0.1607], ["Si", 0.25, 0.5, 0.1607], ["Si", 0.5, 0.25, 0.1607], ["Si", 0.75, 0.0, 0.1607], ["Si", 0.5, 0.75, 0.1607], ["Si", 0.75, 0.5, 0.1607], ["Si", 0.125, 0.125, 0.1206], ["Si", 0.375, 0.375, 0.1206], ["Si", 0.125, 0.625, 0.1206], ["Si", 0.375, 0.875, 0.1206], ["Si", 0.625, 0.125, 0.1206], ["Si", 0.875, 0.375, 0.1206], ["Si", 0.625, 0.625, 0.1206], ["Si", 0.875, 0.875, 0.1206], ["Si", 0.0022, 0.0005, 0.0804], ["Si", 0.2481, 0.2486, 0.0794], ["Si", 0.9964, 0.5036, 0.0788], ["Si", 0.2496, 0.7471, 0.0806], ["Si", 0.5, 0.9992, 0.0792], ["Si", 0.7535, 0.2474, 0.0796], ["Si", 0.5054, 0.499, 0.0803], ["Si", 0.745, 0.749, 0.0789], ["Si", 0.1233, 0.3769, 0.0393], ["Si", 0.3655, 0.1147, 0.0386], ["Si", 0.1171, 0.8656, 0.0409], ["Si", 0.38, 0.6248, 0.0412], ["Si", 0.6294, 0.3722, 0.0389], ["Si", 0.8834, 0.1268, 0.0387], ["Si", 0.6212, 0.8739, 0.037], ["Si", 0.8629, 0.6215, 0.0369], ["Si", 0.9929, 0.2676, 0.9957], ["Si", 0.2544, 0.9651, 0.9987], ["Si", 0.9719, 0.7646, 0.9988], ["Si", 0.2737, 0.4826, 0.0022], ["Si", 0.4801, 0.2614, 0.004], ["Si", 0.7723, 0.9842, 0.0011], ["Si", 0.4759, 0.7646, 0.9967], ["Si", 0.7707, 0.4687, 0.9939], ["O", 0.3611, 0.8344, 0.8731], ["O", 0.8786, 0.8821, 0.9849], ["O", 0.0798, 0.2792, 0.5273], ["O", 0.5857, 0.2785, 0.5022], ["Sr", 0.2194, 0.314, 0.8353], ["O", 0.0218, 0.8527, 0.8782], ["Sr", 0.8422, 0.8309, 0.4986], ["Hf", 0.5893, 0.1102, 0.4773], ["O", 0.9168, 0.4863, 0.8674], ["O", 0.6245, 0.5413, 0.7245], ["O", 0.385, 0.3559, 0.8843], ["O", 0.4983, 0.968, 0.4428], ["O", 0.6241, 0.6702, 0.6181], ["O", 0.7422, 0.9212, 0.6583], ["Sr", 0.4052, 0.5226, 0.7394], ["O", 0.8897, 0.3773, 0.985], ["Sr", 0.649, 0.4049, 0.669], ["Sr", 0.1893, 0.7841, 0.7242], ["O", 0.3051, 0.4194, 0.5552], ["O", 0.7229, 0.4941, 0.9487], ["O", 0.8728, 0.8774, 0.4185], ["O", 0.7045, 0.1702, 0.658], ["O", 0.8125, 0.6937, 0.8187], ["Hf", 0.5214, 0.3547, 0.8419], ["Sr", 0.076, 0.5808, 0.6519], ["O", 0.5685, 0.9067, 0.8265], ["O", 0.2287, 0.2137, 0.445], ["Sr", 0.6181, 0.7986, 0.8926], ["Hf", 0.5206, 0.85, 0.7682], ["Sr", 0.4849, 0.4809, 0.937], ["O", 0.0147, 0.0518, 0.4462], ["O", 0.8115, 0.1587, 0.5824], ["O", 0.5333, 0.9288, 0.61], ["Sr", 0.7348, 0.4846, 0.4721], ["O", 0.4234, 0.4536, 0.6672], ["O", 0.811, 0.3846, 0.5337], ["Sr", 0.1817, 0.2861, 0.6961], ["O", 0.5062, 0.1812, 0.8228], ["O", 0.9501, 0.4909, 0.4439], ["Hf", 0.6878, 0.5927, 0.7782], ["Sr", 0.2123, 0.7741, 0.9241], ["O", 0.8581, 0.5954, 0.7494], ["O", 0.1284, 0.357, 0.6213], ["O", 0.519, 0.7091, 0.9552], ["O", 0.5261, 0.226, 0.9598], ["O", 0.3453, 0.9387, 0.7899], ["O", 0.6924, 0.6825, 0.53], ["O", 0.2508, 0.5365, 0.9583], ["Hf", 0.41, 0.9896, 0.8479], ["O", 0.5089, 0.6696, 0.7881], ["O", 0.9618, 0.8122, 0.7144], ["O", 0.5677, 0.5716, 0.8763], ["O", 0.2907, 0.7899, 0.4449], ["Sr", 0.1103, 0.9483, 0.8217], ["O", 0.7278, 0.0378, 0.5005], ["Hf", 0.6191, 0.7833, 0.5733], ["O", 0.6291, 0.3891, 0.5944], ["Sr", 0.516, 0.9982, 0.6831], ["Sr", 0.1719, 0.7793, 0.566], ["O", 0.1816, 0.5693, 0.7181], ["O", 0.5168, 0.5286, 0.4485], ["Sr", 0.3123, 0.1742, 0.9263], ["Sr", 0.7135, 0.0635, 0.8119], ["O", 0.1934, 0.9973, 0.9563], ["O", 0.0502, 0.2331, 0.953], ["O", 0.2059, 0.7715, 0.6423], ["Sr", 0.8621, 0.0229, 0.7078], ["O", 0.7006, 0.7912, 0.7533], ["Sr", 0.0462, 0.5052, 0.7695], ["O", 0.4289, 0.8026, 0.7153], ["O", 0.9061, 0.967, 0.7828], ["O", 0.3767, 0.3695, 0.4162], ["O", 0.0542, 0.8991, 0.5219], ["O", 0.3298, 0.1227, 0.6879], ["O", 0.134, 0.6121, 0.8744], ["O", 0.0303, 0.7029, 0.9604], ["O", 0.0504, 0.7317, 0.7987], ["O", 0.8102, 0.6796, 0.8967], ["O", 0.552, 0.1448, 0.5804], ["Sr", 0.9537, 0.0142, 0.9243], ["O", 0.653, 0.3222, 0.8895], ["Hf", 0.1301, 0.4087, 0.5657], ["Sr", 0.0073, 0.2829, 0.4578], ["O", 0.573, 0.0226, 0.7493], ["Hf", 0.685, 0.2744, 0.555], ["Hf", 0.4338, 0.0068, 0.5625], ["O", 0.0251, 0.1351, 0.6751], ["Sr", 0.0464, 0.4909, 0.9314], ["O", 0.2541, 0.0979, 0.8557], ["Hf", 0.9646, 0.6857, 0.8589], ["Sr", 0.3658, 0.3277, 0.4937], ["Sr", 0.5046, 0.7474, 0.4705], ["Hf", 0.7011, 0.0348, 0.6146], ["O", 0.1711, 0.2983, 0.7668], ["O", 0.269, 0.0111, 0.5815], ["O", 0.732, 0.0538, 0.9606], ["Sr", 0.9108, 0.2734, 0.6363], ["O", 0.3715, 0.3655, 0.9926], ["O", 0.861, 0.4975, 0.6498], ["Sr", 0.1861, 0.0056, 0.6476], ["O", 0.6183, 0.1343, 0.4139], ["Sr", 0.3824, 0.148, 0.7622], ["Sr", 0.801, 0.5477, 0.5818], ["Sr", 0.9514, 0.0889, 0.5326], ["Hf", 0.8899, 0.7862, 0.7698], ["Sr", 0.4102, 0.325, 0.6116], ["O", 0.3917, 0.4263, 0.8058], ["O", 0.7184, 0.718, 0.4438], ["Sr", 0.3661, 0.6289, 0.8432], ["O", 0.5022, 0.0537, 0.8981], ["O", 0.7586, 0.9003, 0.5728], ["Sr", 0.2192, 0.9871, 0.4722], ["O", 0.4605, 0.8317, 0.5411], ["O", 0.7729, 0.0715, 0.882], ["O", 0.1282, 0.6298, 0.4163], ["O", 0.361, 0.8611, 0.9869], ["O", 0.7841, 0.2772, 0.442], ["Hf", 0.646, 0.1496, 0.9146], ["Sr", 0.4208, 0.6773, 0.6534], ["Sr", 0.7662, 0.6983, 0.6852], ["O", 0.4251, 0.0869, 0.5078], ["O", 0.6679, 0.4436, 0.8137], ["O", 0.0597, 0.5764, 0.5735], ["Hf", 0.7435, 0.5098, 0.8868]]}, "definitions": "The barrier for holes is the channel's valence edge less the insulator's, and that for electrons is the insulator's conduction edge less the channel's. By our own rule, the glass's valence edge passes over one filled level for every 20 anions, which in oxides usually puts it 0.2 to 0.7 eV under the highest, and with nitrogen can put it further. Its conduction edge passes over up to as many empty levels that are spread over fewer than ten atoms.", "run_times": ["r²SCAN and HSE06 on the channel's crystal in our DFT code (8 atoms): 26 s on 16 vCPUs (Intel Xeon).", "melt, quench and vibrations of the glass with PET-MAD, 6 runs (99 atoms): 1,727 to 2,499 s each on 4 vCPUs (AMD EPYC).", "r²SCAN relaxation of the glass in our DFT code, 6 runs (99 atoms): 224 to 1,028 s each on 16 vCPUs (AMD EPYC, Intel Xeon).", "levels of the glass in our DFT code, once with HSE06 and twice with dielectric-dependent PBE0, 6 runs (99 atoms): 492 to 1,170 s each on 16 vCPUs (AMD EPYC, Intel Xeon).", "melt and quench of the insulator on the channel with PET-MAD, 10 runs (212 atoms): 420 to 1,665 s each on 16 vCPUs (AMD EPYC, Intel Xeon).", "r²SCAN relaxation of the stack in our DFT code, 10 runs (212 atoms): 144 to 443 s each on 16 vCPUs (AMD EPYC, Intel Xeon)."]}